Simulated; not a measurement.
{"formula": "Sr2CoTeO6", "space_group": "P2_1/c", "property": "vacancy", "of": {"defect": "Sr vacancy", "charge": 0}, "method": {"name": "r²SCAN+U (U = 2.3 eV on Co) supercell, relaxed in a fixed cell", "program": "dft", "known_error": ""}, "notes": ["It is in an antiferromagnetic supercell of 80 atoms that repeats every 11.2 Å.", "In the compound the chemical potential of Sr is at most its element's, and wherever it is lower, the vacancy costs less by as much.", "Only the neutral defect was calculated, though in a crystal with a gap a charged one may cost less.", "The values leave out spin–orbit coupling.", "The remaining notes are on the crystal's structure and ground state.", "In our tests on oxides, the gap in r²SCAN with a U missed measured ones by 0.5 eV on average, and was about as often too wide as too narrow.", "r²SCAN+U can choose the wrong magnetic order, or give one to a crystal that really has none."], "values": {"formation_energy_with_its_atom_put_in_its_element_eV": 8.8, "element_as": "fcc Sr (space group Fm-3m, ferromagnetic in r²SCAN, unlike the real metal; the moments lower that metal by about 8 meV per Sr atom)", "change_of_net_moment_muB": 0.0}, "structure": {"cell": {"a": 5.654, "b": 5.622, "c": 9.744, "beta": 125.37}, "sites": [["Sr", "4e", 0.2533, 0.0151, 0.7503], ["Co", "2a", 0, 0, 0], ["Te", "2d", 0.5, 0, 0.5], ["O", "4e", 0.2047, 0.0064, 0.261], ["O", "4e", 0.269, 0.7174, 0.0293], ["O", "4e", 0.3143, 0.2374, 0.0295]], "relaxed_in": "r²SCAN+U (U = 2.3 eV on Co)", "starting_structure": "a calculated one from the Materials Project"}, "ground_state": {"method": "r²SCAN+U", "program": "dft", "energy_above_hull_meV_per_atom": 0, "magnetic_order": "antiferromagnetic"}, "notes_on_the_results": {"notes": ["A magnetic order or a slight distortion makes its Sr atoms unlike, and this is the cheapest that was calculated.", "Relaxing moves the nearest atoms: 9 O by 0.09 to 0.28 Å outwards.", "The crystal's gap in r²SCAN+U is 2.49 eV, and the vacancy leaves 4.0 empty states in it, about 1.0 eV above the valence band, and 2.0 empty states in it, about 1.4 eV above the valence band.", "If Sr's charge in the crystal is +2, as was assumed, its vacancy leaves two holes. A U can hold them on single atoms, so relaxations were started with them on chosen atoms, and with none chosen. In the lowest, they go partly to 2 Co at 6.5 Å from the empty site. The moment within those atoms' spheres is 3.0 μB, against 2.6 in the crystal. Of the three starts, one ended in that state. The start on 2 Co at 3.4 Å ended with them partly on 2 Co at 3.4 Å, 0.13 eV higher, and with a net moment of 2.0 μB in the cell against the lowest's 0.0. The start on 1 Co at 3.4 Å and 1 Co at 6.6 Å ended with them partly on 1 Co at 3.4 Å and 1 Co at 6.6 Å, 0.14 eV higher, and with a net moment of 2.0 μB in the cell against the lowest's 0.0. No start put a lone hole on a single anion. Other placements may be lower.", "A learned potential (PET-OMat) gave DFT its first guesses, and found no other low minimum by pushing the atoms around this vacancy. Two further starting structures for DFT, on one of the sites, had a new bond between two of the vacancy's anions. Those gave no clearly lower form. Also relaxed: Sr from a starting structure with bonded anions, 0.10 eV higher (its largest move is O's 0.31 Å); another Sr, 0.14 eV higher (its largest move is O's 0.34 Å)."]}, "run_times": {"this_property": ["The learned potential PET-OMat, relaxations of a supercell with a vacancy (79 atoms, 2 defect positions): 2.1 min on 16 vCPUs (AMD EPYC).", "r²SCAN+U relaxation in a fixed cell, 13 runs (9 k-points, spin-polarised): from 91 s (80 atoms, 5 steps) to 22 min (79 atoms, 25 steps) on 16 vCPUs (AMD EPYC), summing to 2.5 h.", "r²SCAN+U single point, 2 runs (40 atoms, spin-polarised): 48 s (18 k-points) and 96 s (32 k-points) on 4 vCPUs.", "r²SCAN+U single point, 3 runs (79 atoms, 16 k-points, spin-polarised): 98 s to 2.0 min each on 16 vCPUs (AMD EPYC), summing to 5.5 min.", "Together these used 42 vCPU-hours.", "Its runs, timed or not, include those on the perfect crystal, but not any shared ones behind its element's energy."]}}